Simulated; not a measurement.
{"formula": "HfTiW4", "space_group": "F-43m", "property": "electric field gradients and quadrupole couplings", "method": {"name": "r²SCAN", "program": "dft", "known_error": "In our tests on 74 crystals, 83 quadrupole couplings of various elements lay typically 10% from the measured ones, and within 25% four times in five, though small ones can be far off."}, "notes": ["The gradients are for atoms at rest. Vzz is the tensor's principal value of largest size.", "Spin–orbit coupling is left out, which can move the gradients at and beside Hf and W. In our tests it moved some heavy elements' by next to nothing, and Bi's in Bi₂Se₃ by over half.", "We haven't compared a gradient at W with measurement, so the known error doesn't cover it."], "caution": "Some of these results are doubtful; see the notes after them.", "values": {"sites": {"Hf": {"Vzz_1e21_V_per_m2": 0.0}, "Ti": {"Vzz_1e21_V_per_m2": 0.0}, "W": {"Vzz_1e21_V_per_m2": -12.9, "asymmetry": 0.0, "Vzz_axis": "along ⟨111⟩"}}}, "structure": {"cell": {"a": 7.516}, "sites": [["Hf", "4a", 0, 0, 0], ["Ti", "4c", 0.25, 0.25, 0.25], ["W", "16e", 0.6249, 0.6249, 0.6249]], "relaxed_in": "r²SCAN", "starting_structure": "a calculated one from the Materials Project"}, "ground_state": {"method": "r²SCAN", "program": "dft", "energy_above_hull_meV_per_atom": 61, "magnetic_order": "none"}, "notes_on_the_results": {"notes": ["At W, a coarser mesh of k-points changes the gradient by 8%.", "Among the atoms of W, Vzz lies along 4 different directions.", "By Löwdin's projections, W's d orbitals hold 5.09 electrons, and dxy + dx²−y² − (dxz + dyz)/2 − dz² is −0.08, with z along the axis of Vzz. These counts move charge from anions to cations, so they compare only between sites with like neighbours, and to about 0.03 electron. A positive imbalance makes Vzz more positive, but uneven p orbitals, which aren't counted, often outweigh it."]}, "run_times": {"this_property": ["r²SCAN single point with electric field gradients, 2 runs (6 atoms): 14 s (12×12×12 k-mesh) and 25 s (16×16×16 k-mesh) on 4 vCPUs (AMD EPYC).", "r²SCAN single point (6 atoms, 1,024 k-points): 13 s on 4 vCPUs (AMD EPYC).", "Together these used 3.5 vCPU-minutes."]}}